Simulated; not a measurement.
{"formula": "Co3VSe2S2", "space_group": "Cmm2", "property": "piezoelectric response", "method": {"name": "r²SCAN, from the Berry phases and stresses of strained cells, the Born charges and the vibrations at Γ, at 0 K, with those charges from Berry phases, and with the electronic permittivity in HSE06, in its magnetic order and averaged over that order's domains", "program": "dft", "known_error": "In our tests of r²SCAN on three crystals like wurtzite, d₃₃ was 2 to 20% from the measured one, and a soft crystal's coefficients, or those whose electrons' and atoms' parts largely cancel, can be much further off; none of those tests was on a magnet."}, "notes": ["Perturbation theory here doesn't take r²SCAN with spin, so the electronic permittivity, on which k² and g rest in part, is HSE06's. In our tests HSE06's electronic permittivity was 5% below the measured one in MnO, and 7 to 25% below PBEsol+U's in four oxides.", "The coefficients are the independent ones of one structural domain, in Voigt's notation, with x along a and y in the plane of a and b. e is for a held strain, and d for a free crystal. Both change sign in the inverted crystal.", "The remaining notes are on the crystal's structure and ground state.", "r²SCAN's large moments can open a gap in a chalcogenide or pnictide of Fe, Co or Ni that is really a metal, as FeSe is, though a real gap may also be over twice as wide.", "r²SCAN can choose the wrong magnetic order, or give one to a crystal that really has none.", "r²SCAN puts the magnetic metals Cr, Fe and Co too low in energy beside many of their compounds, so this crystal's energy above the hull may be too high."], "caution": "Some of these results are doubtful; see the notes after them.", "values": {"largest_longitudinal_e_C_per_m2": 0.05, "largest_longitudinal_d_pC_per_N": 1.2, "largest_shear_d_pC_per_N": 2.5, "size_of_hydrostatic_d_pC_per_N": 0.7, "largest_longitudinal_g_mV_m_per_N": 12.4, "largest_thickness_coupling_k2_percent": 0.0, "largest_shear_thickness_coupling_k2_percent": 0.1, "largest_clamped_film_e31f_C_per_m2": 0.07, "largest_harvesting_figure_GPa": 0.05, "e_C_per_m2": {"e15": 0.03, "e24": 0.05, "e31": 0.07, "e32": 0.01, "e33": -0.02}, "d_pC_per_N": {"d15": 2.1, "d24": 2.5, "d31": 1.2, "d32": -0.1, "d33": -0.3}, "elastic_constants_GPa": {"C11": 64.1, "C12": 29.9, "C13": 12.8, "C22": 94.3, "C23": 22.5, "C33": 87.6, "C44": 19.3, "C55": 14.1, "C66": 31.2}}, "structure": {"cell": {"a": 7.486, "b": 7.789, "c": 5.37}, "sites": [["Co", "2a", 0, 0, 0], ["Co", "4c", 0.25, 0.25, 0.4548], ["V", "2a", 0, 0, 0.5015], ["Se", "4e", 0, 0.253, 0.7416], ["S", "4d", 0.24, 0, 0.2521]], "relaxed_in": "r²SCAN", "starting_structure": "a calculated one from the Open Quantum Materials Database"}, "ground_state": {"method": "r²SCAN", "program": "dft", "energy_above_hull_meV_per_atom": 33, "magnetic_order": "antiferromagnetic"}, "notes_on_the_results": {"notes": ["For one entry of the Born tensor of the site Co2, r²SCAN gives −0.76 e and HSE06 gives −2.77 e. So large a difference is rare in our runs, and either calculation's Born charges may be far off, as may any figure that rests on them.", "The longitudinal e is largest in size along (x, y, z) = (0.84, 0.00, 0.54), at +0.05 C/m². Of that, +0.22 comes from the electrons with the atoms held, and −0.17 from the atoms' shifts, to which the vibration at 424 cm⁻¹ (51% S and 45% V, by kinetic energy) gives −0.09.", "A plate's most nearly longitudinal thickness vibration has a coupling k² of under 0.1%, however the plate is cut. A shear thickness vibration's k² is up to 0.1%, with the normal along (x, y, z) = (0.52, 0.00, 0.85). Its motion is along (x, y, z) = (0.96, 0.00, −0.26), with an e of 0.04 C/m² in size and a stiffness at zero field of 24.3 GPa. The static permittivity along that normal is 11.1.", "In a film that its substrate holds in the plane, the transverse coefficient e₃₁,f, which is the charge on its faces for a stretch in the plane, is up to 0.07 C/m² in size, with the film's normal along c. With that normal, e₃₁,f is +0.07 C/m² for a stretch along (x, y, z) = (1.00, 0.00, 0.00), against +0.02 for one across that. Of the +0.07, +0.29 comes from the electrons with the atoms held, and −0.22 from the atoms' shifts, to which the vibration at 411 cm⁻¹ (49% V and 46% S, by kinetic energy) gives −0.15. The harvesting figure e₃₁,f²/ε is up to 0.05 GPa, with the normal along c, where the film's relative permittivity is 11.1.", "In size, the largest longitudinal d is 1.2 pC/N, along (x, y, z) = (0.84, 0.00, 0.55). The largest voltage coefficient g of a plate with electrodes on its faces, which is d over the free crystal's permittivity, both along its normal, is 12.4 mV m/N, along (x, y, z) = (0.84, 0.00, 0.55). The largest shear coefficient of any cut is 2.5 pC/N in size, with the field along b, and the shear in a plane that contains the field. The hydrostatic coefficient, which is the polarisation that an equal pressure on all sides gives, is 0.7 pC/N in size. For a field along the polar axis, in whichever sense gives the larger result, the least of the three principal strain coefficients is −0.6 pC/N. That is no further from zero than its error of 0.8 pC/N, so its sign isn't settled.", "No total e here reaches 0.1 C/m², and two programs' values can differ by 0.02 C/m², so e and the figures that follow from it are rough.", "For comparison, the crystal was relaxed again and calculated wholly in PBEsol, with a U of 3.32 eV on Co and 2.4 eV on V. Its volume there is 1.8% larger, and its space group is Cm. Its gap on the k-mesh is then 1.07 eV. That gives a largest longitudinal e of 0.07 C/m² and d of 2.2 pC/N. That relaxation, and any run in PBEsol with phonons or Berry phases, count in this record's times, but not in its values.", "The remaining notes are on the crystal's structure and ground state.", "In its magnetic order, a distortion strains the crystal by up to 0.9% and shifts atoms by up to 0.07 Å, which is averaged out in the structure that is given."]}, "run_times": {"this_property": ["r²SCAN finite-difference Γ-point phonons with their ground state (16 atoms, 72 k-points, spin-polarised): 21 min on 16 vCPUs (Intel Xeon).", "r²SCAN single point with Berry-phase polarisation, 38 runs (16 atoms, spin-polarised): from 22 s to 3.6 min (both of those: 175 k-points) on 16 vCPUs, summing to 65 min.", "HSE06 single point (16 atoms, 24 k-points, spin-polarised): 45 s on 16 vCPUs (AMD EPYC).", "HSE06 DFPT permittivity and Born charges with their ground state (16 atoms, 24 k-points, further k-points of its own for the field's response, spin-polarised): 7.3 min on 32 vCPUs (AMD EPYC).", "PBEsol+U single point, 4 runs (16 atoms, spin-polarised): from 6 s (16 k-points, light settings) to 13 s (36 k-points) on 4 vCPUs (AMD EPYC), summing to 38 s.", "PBEsol+U single point (16 atoms, 126 k-points, spin-polarised): 19 s on 16 vCPUs (AMD EPYC).", "PBEsol+U search for the lowest filling of the orbitals, 2 runs (16 atoms, 12 k-points, spin-polarised, light settings): 15 to 46 s each on 4 vCPUs (AMD EPYC).", "PBEsol+U relaxation (16 atoms, 36 k-points, spin-polarised, 6 steps): 29 s on 16 vCPUs (Intel Xeon).", "PBEsol+U single point with band energies, 2 runs (16 atoms, 126 k-points, spin-polarised): 42 s (bands at 75 k-points) and 59 s (bands at 26 k-points) on 16 vCPUs (Intel Xeon).", "PBEsol+U DFPT Γ-point phonons, permittivity and Born charges with their ground state (16 atoms, 72 k-points, 288-point k-mesh for the field's response in a reduced basis, spin-polarised): 76 min on 16 vCPUs (AMD EPYC).", "PBEsol+U single point with Berry-phase polarisation, 9 runs (16 atoms, 150 k-points, spin-polarised): 20 s to 1.9 min each on 16 vCPUs, summing to 5.8 min.", "Together these used 50 vCPU-hours."]}}